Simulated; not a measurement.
{"formula": "Zr5TaRu4", "space_group": "P4/mmm", "property": "Mössbauer parameters", "of": {"nucleus": "99Ru"}, "method": {"name": "r²SCAN", "program": "dft", "known_error": "In our tests its isomer shifts missed 11 measured ones by 0.06 mm/s on average, of a range of 1.9."}, "notes": ["The parameters are for atoms at rest. Velocities are for the γ ray of 89.4 keV. The coupling is eQVzz, for the excited level's tabulated quadrupole moment Q of +231 mb (Stone, IAEA, INDC(NDS)-0833, 2021). A site's number counts its element's sites in the structure's order.", "The isomer shift is against Ru metal, from the density at the nucleus by a straight line that is fitted to the measured shifts of 11 sites. Four of those are complex ions, which we calculated in salts of our own choice. We haven't compared this nucleus's calculated couplings with measured ones.", "Spin–orbit coupling is left out, which can move the gradients at and beside Ta. In our tests it moved some heavy elements' by next to nothing, and Bi's in Bi₂Se₃ by over half."], "caution": "Some of these results are doubtful; see the notes after them.", "values": {"sites": {"Ru1": {"isomer_shift_mm_per_s": -0.05, "quadrupole_coupling_mm_per_s": -0.01}, "Ru2": {"isomer_shift_mm_per_s": -0.04, "quadrupole_coupling_mm_per_s": -0.05, "Vzz_1e21_V_per_m2": -0.67, "asymmetry": 0, "Vzz_axis": "along c"}}, "mean_isomer_shift_mm_per_s": -0.04}, "structure": {"cell": {"a": 3.259, "c": 16.88}, "sites": [["Zr", "1a", 0, 0, 0], ["Zr", "2g", 0, 0, 0.194], ["Zr", "2g", 0, 0, 0.387], ["Ta", "1d", 0.5, 0.5, 0.5], ["Ru", "2h", 0.5, 0.5, 0.0966], ["Ru", "2h", 0.5, 0.5, 0.289]], "relaxed_in": "r²SCAN", "starting_structure": "a calculated one from the Alexandria database"}, "ground_state": {"method": "r²SCAN", "program": "dft", "energy_above_hull_meV_per_atom": 39, "magnetic_order": "none"}, "notes_on_the_results": {"notes": ["At Ru1, a coarser mesh of k-points changes the quadrupole coupling by 0.01 mm/s.", "So its gradient, in 10²¹ V/m², isn't given as a value: Vzz = −0.134 along c and η = 0.", "At Ru2, a coarser mesh of k-points changes the quadrupole coupling by 0.01 mm/s.", "By Löwdin's projections, Ru1's d orbitals hold 7.43 electrons, and dxy + dx²−y² − (dxz + dyz)/2 − dz² is 0.00, with z along the axis of Vzz; Ru2's d orbitals hold 7.43 electrons, and dxy + dx²−y² − (dxz + dyz)/2 − dz² is +0.01, with z along the axis of Vzz. These counts move charge from anions to cations, so they compare only between sites with like neighbours, and to about 0.03 electron. A positive imbalance makes Vzz more positive, but uneven p orbitals, which aren't counted, often outweigh it."]}, "run_times": {"this_property": ["r²SCAN single point with electric field gradients (10 atoms, 2,352 k-points): 16 s on 16 vCPUs (AMD EPYC).", "r²SCAN single point with electric field gradients (10 atoms, 1,024 k-points): 36 s on 4 vCPUs (AMD EPYC).", "r²SCAN single point (10 atoms, 484 k-points): 27 s on 4 vCPUs (AMD EPYC).", "Together these used 8.5 vCPU-minutes."]}}